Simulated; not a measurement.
{"formula": "Nb2O5", "space_group": "P2_1/m", "property": "large polarons", "method": {"name": "r²SCAN+rVV10, by Fröhlich's model and Feynman's solution of it, from the band masses, the Born charges and the vibrations at Γ, with the response to a field in r²SCAN", "program": "dft", "known_error": "In our tests on six simple semiconductors and halides, the electrons' coupling lay within 20% of the value that follows from measurements in five (listed by Devreese, arXiv:cond-mat/0004497) and was half of it in CuCl (whose measured phonon we took from memory), and holes, edges of d or f bands and compounds of Pb, Bi or Po weren't tested."}, "notes": ["Masses are in electron masses, at the polar phonons' energy from each band edge, and α is the Fröhlich coupling. The model leaves out short-range forces, which can trap a carrier whatever its α.", "Here k is in the reciprocal vectors of the cell that is given.", "The remaining notes are on the crystal's structure and ground state.", "In a wide-gap oxide of Ti, V, Nb, Ta, Mo or W, the gap in r²SCAN+rVV10 is typically 0 to 15% below the measured edge of absorption, by our tests."], "caution": "The crystal's structure or ground state is in some doubt; see the notes after the results.", "values": {"electron_frohlich_coupling": 2.42, "electron_polaron_binding_meV": 196, "electron_polaron_mass_m_e": 2.2, "hole_frohlich_coupling": 3.81, "hole_polaron_binding_meV": 319, "hole_polaron_mass_m_e": 8.4, "mean_longitudinal_polar_phonon_meV": 80}, "structure": {"cell": {"a": 6.658, "b": 3.792, "c": 6.843, "beta": 90.36}, "sites": [["Nb", "2e", 0.1984, 0.25, 0.106], ["Nb", "2e", 0.734, 0.25, 0.3088], ["O", "2e", 0.0327, 0.25, 0.3223], ["O", "2e", 0.251, 0.25, 0.7914], ["O", "2e", 0.459, 0.25, 0.1729], ["O", "2e", 0.6712, 0.25, 0.5511], ["O", "2e", 0.8585, 0.25, 0.9682]], "relaxed_in": "r²SCAN+rVV10", "starting_structure": "a calculated one from the Materials Project"}, "ground_state": {"method": "r²SCAN+rVV10", "program": "dft", "energy_above_hull_meV_per_atom": 68, "magnetic_order": "none"}, "notes_on_the_results": {"notes": ["ε∞ is 4.96 and ε₀ is 20.6, and 1/ε∞ − 1/ε₀, as a mean over directions, is 0.149. The longitudinal polar modes that screen most lie between 36 and 124 meV. One mean stands for them only roughly.", "Electrons, at Γ: the conductivity mass is 1.1, and α uses ⟨√m⟩² = 1.5, over 2 bands. Summed over the polar modes, α is 2.42, and with a mean phonon of 78 meV the length √(ħ/2mω) is 5.7 Å. That is only a few atomic spacings, so the model's values are rough, and the carrier may well trap itself and hop. The polaron is bound by 196 meV, and its mass is 2.2. With the band's anisotropy, the coupling is taken to add to the polaron's mass as α = 3.15 would in a round band. The bands' mixing, which is left out, would make the polaron heavier. By direction and band, the masses run from about 0.62 to 15 or more, so one mass stands for them only roughly.", "Holes, at the zone-boundary point k = (0.5, 0, −0.5): the conductivity mass is 3.4, and α uses ⟨√m⟩² = 3.6. Summed over the polar modes, α is 3.81, and with a mean phonon of 79 meV the length √(ħ/2mω) is 3.7 Å. The polaron is bound by 319 meV, and its mass is 8.4. So heavy a carrier, with so short a length, may really be a small polaron, which this model doesn't describe. Another valley at a point near k = (0.5, 0.48, −0.5), 0.09 eV further from the gap, is left out.", "The remaining notes are on the crystal's structure and ground state.", "The crystal's relaxation moved far from the starting structure.", "The crystal lies 68 meV per atom above another structure of this formula, a measured one (COD 1528678) in space group C2/c."]}, "run_times": {"this_property": ["r²SCAN+rVV10 finite-difference Γ-point phonons with their ground state (14 atoms, 48 k-points): 48 s on 16 vCPUs (AMD EPYC).", "r²SCAN DFPT permittivity and Born charges with their ground state (14 atoms, 48 k-points, further k-points of its own for the field's response): 11 s on 16 vCPUs (AMD EPYC).", "r²SCAN+rVV10 single point with band energies, 2 runs (14 atoms, 48 k-points, bands at 105 k-points): 8 s each on 16 vCPUs (AMD EPYC).", "r²SCAN+rVV10 single point with band energies, 3 runs (14 atoms, 48 k-points): from 9 s (bands at 29 k-points) to 10 s (bands at 31 k-points) on 4 vCPUs (AMD EPYC), summing to 29 s.", "Together these used 22 vCPU-minutes."]}}